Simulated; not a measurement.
{"formula": "NiAl2O4", "space_group": "Cm", "property": "relaxed structure and formation energy", "method": {"name": "r²SCAN+U (U = 2.4 eV on Ni)", "program": "dft", "known_error": "On oxides and halides with a U in our tests, it missed measured formation enthalpies by 0.03 eV per atom and volumes by 1% on average. Its competing phases and elements may have used any of our builds. Put on one zero, their energies agreed within 0.13 meV per atom in nine of ten, but about one magnetic run in fifty ended in another state."}, "notes": ["A learned potential took the relaxation's first steps, and DFT finished it. No distortion of lower symmetry was looked for, except any that an order of spins or orbitals brings, so the crystal may be unstable against one.", "The hull is built from a list of measured and predicted phases of these elements, in the same method. Most of those were relaxed by a learned potential and then loosely by DFT, which in a few left the potential's cell as it was.", "The energies of the metals with a U, and of O₂, F₂ and Cl₂, each have a shift that is fitted to measured formation enthalpies.", "A label such as Ni1 counts that element's sites, in the structure's order.", "The formation energy is relative to Ni's fitted energy, fcc Al and O₂'s fitted energy.", "Its gap is called direct or indirect in the zone of the magnetic cell, which is twice as large as the crystal's primitive cell and folds its bands.", "In our tests on oxides of divalent Mn or Ni, the gap in r²SCAN with a U was mostly too narrow, by up to 1.8 eV.", "r²SCAN+U can choose the wrong magnetic order, or give one to a crystal that really has none."], "caution": "Some of these results are doubtful; see the notes after them.", "structure": {"cell": {"a": 9.889, "b": 5.715, "c": 23.362, "beta": 98.15}, "sites": [["Ni", "2a", 0, 0, 0], ["Ni", "2a", 0, 0, 0.4996], ["Ni", "2a", 0.1176, 0, 0.3726], ["Ni", "2a", 0.1969, 0, 0.0997], ["Ni", "2a", 0.3937, 0, 0.2], ["Ni", "2a", 0.4081, 0, 0.7009], ["Ni", "2a", 0.5264, 0, 0.5768], ["Ni", "2a", 0.5932, 0, 0.299], ["Ni", "2a", 0.6063, 0, 0.8002], ["Ni", "2a", 0.8032, 0, 0.9003], ["Al", "2a", 0.0634, 0, 0.2266], ["Al", "2a", 0.2009, 0, 0.5978], ["Al", "2a", 0.2758, 0, 0.8269], ["Al", "2a", 0.3308, 0, 0.9737], ["Al", "2a", 0.4632, 0, 0.4237], ["Al", "2a", 0.6698, 0, 0.0267], ["Al", "2a", 0.7238, 0, 0.1723], ["Al", "2a", 0.7928, 0, 0.3974], ["Al", "2a", 0.8724, 0, 0.6236], ["Al", "2a", 0.9375, 0, 0.7753], ["Al", "4b", 0.0535, 0.25, 0.9005], ["Al", "4b", 0.1574, 0.2518, 0.7013], ["Al", "4b", 0.2458, 0.2459, 0.4992], ["Al", "4b", 0.3407, 0.2518, 0.2991], ["Al", "4b", 0.447, 0.2498, 0.0999], ["O", "2a", 0.0371, 0, 0.1474], ["O", "2a", 0.0624, 0, 0.6504], ["O", "2a", 0.1486, 0, 0.9463], ["O", "2a", 0.1597, 0, 0.4561], ["O", "2a", 0.2468, 0, 0.7473], ["O", "2a", 0.2449, 0, 0.2543], ["O", "2a", 0.3316, 0, 0.5462], ["O", "2a", 0.3567, 0, 0.0519], ["O", "2a", 0.4328, 0, 0.3462], ["O", "2a", 0.4581, 0, 0.8535], ["O", "2a", 0.5411, 0, 0.1455], ["O", "2a", 0.573, 0, 0.6606], ["O", "2a", 0.6432, 0, 0.9476], ["O", "2a", 0.6521, 0, 0.4508], ["O", "2a", 0.7582, 0, 0.7471], ["O", "2a", 0.7495, 0, 0.2495], ["O", "2a", 0.8381, 0, 0.5457], ["O", "2a", 0.852, 0, 0.0533], ["O", "2a", 0.9203, 0, 0.3455], ["O", "2a", 0.9637, 0, 0.8534], ["O", "4b", 0.0161, 0.2451, 0.7475], ["O", "4b", 0.0882, 0.253, 0.0529], ["O", "4b", 0.1161, 0.2312, 0.5497], ["O", "4b", 0.1945, 0.2473, 0.8532], ["O", "4b", 0.2098, 0.2711, 0.3486], ["O", "4b", 0.2934, 0.2392, 0.6492], ["O", "4b", 0.3054, 0.2523, 0.1459], ["O", "4b", 0.3835, 0.2599, 0.4489], ["O", "4b", 0.4116, 0.2466, 0.9466], ["O", "4b", 0.4826, 0.2535, 0.253]], "relaxed_in": "r²SCAN+U (U = 2.4 eV on Ni)", "before_relaxation": {"source": "a calculated one from the Materials Project", "space_group": "Cm", "cell": {"a": 9.975, "b": 5.765, "c": 23.569, "beta": 98.19}, "sites": [["Ni", "2a", 0, 0, 0], ["Ni", "2a", 0.0005, 0, 0.4994], ["Ni", "2a", 0.1236, 0, 0.3724], ["Ni", "2a", 0.1997, 0, 0.0997], ["Ni", "2a", 0.3988, 0, 0.2001], ["Ni", "2a", 0.4038, 0, 0.7008], ["Ni", "2a", 0.5267, 0, 0.5766], ["Ni", "2a", 0.5986, 0, 0.299], ["Ni", "2a", 0.602, 0, 0.8001], ["Ni", "2a", 0.8006, 0, 0.9003], ["Al", "2a", 0.0688, 0, 0.2266], ["Al", "2a", 0.1994, 0, 0.5975], ["Al", "2a", 0.2719, 0, 0.8269], ["Al", "2a", 0.33, 0, 0.9736], ["Al", "2a", 0.466, 0, 0.4238], ["Al", "2a", 0.6706, 0, 0.0267], ["Al", "2a", 0.7283, 0, 0.1722], ["Al", "2a", 0.7974, 0, 0.3974], ["Al", "2a", 0.8694, 0, 0.6236], ["Al", "2a", 0.9337, 0, 0.7753], ["Al", "4b", 0.051, 0.2498, 0.9005], ["Al", "4b", 0.1533, 0.2521, 0.7013], ["Al", "4b", 0.2467, 0.2453, 0.4992], ["Al", "4b", 0.3466, 0.2524, 0.2992], ["Al", "4b", 0.4498, 0.2497, 0.1], ["O", "2a", 0.0405, 0, 0.1474], ["O", "2a", 0.0592, 0, 0.6501], ["O", "2a", 0.1474, 0, 0.9462], ["O", "2a", 0.1615, 0, 0.4559], ["O", "2a", 0.2429, 0, 0.7473], ["O", "2a", 0.2505, 0, 0.2543], ["O", "2a", 0.3324, 0, 0.5465], ["O", "2a", 0.3587, 0, 0.0519], ["O", "2a", 0.4385, 0, 0.3462], ["O", "2a", 0.4545, 0, 0.8535], ["O", "2a", 0.5453, 0, 0.1454], ["O", "2a", 0.5694, 0, 0.6608], ["O", "2a", 0.6413, 0, 0.9476], ["O", "2a", 0.6546, 0, 0.4505], ["O", "2a", 0.7542, 0, 0.7473], ["O", "2a", 0.7553, 0, 0.2495], ["O", "2a", 0.8389, 0, 0.5457], ["O", "2a", 0.8532, 0, 0.0534], ["O", "2a", 0.9264, 0, 0.3459], ["O", "2a", 0.9607, 0, 0.8534], ["O", "4b", 0.0117, 0.2452, 0.7475], ["O", "4b", 0.0902, 0.2517, 0.0528], ["O", "4b", 0.1164, 0.2316, 0.5494], ["O", "4b", 0.1913, 0.2481, 0.8531], ["O", "4b", 0.2155, 0.2713, 0.3484], ["O", "4b", 0.2902, 0.2396, 0.6493], ["O", "4b", 0.3091, 0.251, 0.1461], ["O", "4b", 0.386, 0.2592, 0.449], ["O", "4b", 0.4098, 0.2478, 0.9467], ["O", "4b", 0.4886, 0.2529, 0.2532]]}}, "values": {"formation_energy_eV_per_atom": -2.761, "energy_above_hull_meV_per_atom": 33, "band_gap_eV": 2.8, "gap_is_direct": true, "least_direct_gap_eV": 2.8, "density_g_per_cm3": 4.49, "volume_Å3_per_atom": 9.34, "magnetic_order": "antiferromagnetic", "kind_of_order_is_decided_in_this_method": true, "net_moment_μB_per_formula_unit": 0.0, "dimensions_of_bonding": 3, "is_polar": true, "nearest_neighbours_Å": {"Al–O": 1.77, "Ni–O": 1.92}, "neighbours": {"Ni1, Ni2, Ni4, Ni5, Ni6, Ni8, Ni9 and Ni10": "6 O at 1.99 to 2.08 Å [NiO₆ octahedron, angles 81 to 98°]", "Ni3 and Ni7": "4 O at 1.92 to 1.96 Å [NiO₄ tetrahedron, angles 105 to 117°]", "Al1, Al3, Al4, Al6, Al7 and Al10": "4 O at 1.77 to 1.84 Å [AlO₄ tetrahedron, angles 105 to 111°]", "Al2, Al8, Al11, Al12, Al13, Al14 and Al15": "6 O at 1.84 to 2.01 Å [AlO₆ octahedron, angles 82 to 96°]", "Al5 and Al9": "4 O at 1.79 to 1.89 Å [AlO₄ tetrahedron]", "O1, O3, O5, O6, O7, O8, O9, O10, O11, O13, O15, O16, O17, O18, O20, O26 and O28": "3 Al at 1.79 to 1.97 Å and 1 Ni at 1.96 to 2.08 Å", "O2 and O14": "4 Al at 1.89 to 2.01 Å", "O4, O12, O23 and O25": "2 Al at 1.84 to 1.86 Å and 2 Ni at 1.92 to 2.01 Å", "O19": "3 Al (1 at 1.87 and 2 at 1.89 Å) and 1 Ni at 1.96 Å", "O21, O22, O24, O27, O29 and O30": "2 Al at 1.77 to 1.90 Å and 2 Ni at 2.02 to 2.03 Å"}, "shortest_distances_of_other_pairs_Å": {"Al–Al": 2.79, "Ni–Al": 2.81, "Ni–Ni": 2.81}, "lowest_mixture_of_other_formulas": [{"formula": "Al2O3", "space_group": "R-3c", "share_of_atoms": 0.714, "formation_energy_eV_per_atom": -3.397, "structure_is_from": "the Materials Project"}, {"formula": "NiO", "space_group": "Fm-3m", "share_of_atoms": 0.286, "formation_energy_eV_per_atom": -1.234, "structure_is_from": "the Materials Project"}], "energy_above_that_mixture_meV_per_atom": 18}, "measured": ["Measured on NiAl2O4 (spinel, Fd-3m): density 4.52 g/cm³ (X-ray density).", "Measured on NiAl2O4 (cubic, Fd-3m): formation enthalpy -1939 kJ/mol, or -2.871 eV/atom (298 K).", "Measured on NiAl2O4 (cubic, Fd-3m): formation enthalpy -1920.5 kJ/mol, or -2.8435 eV/atom (298 K).", "Measured on NiAl2O4 (Fd-3m): formation enthalpy -1915.9 kJ/mol (298 K).", "Measured on NiAl2O4 (spinel, Fd-3m): optical gap 3.34 eV (ceramic, 298 K, UV-Vis absorption)."], "notes_on_the_results": {"notes": ["Through its 4 to 6 O, each Ni shares edges with 0 to 2 Ni and 0 to 6 Al, and corners with 0 to 3 Ni (Ni–O–Ni 112 to 118°) and 3 to 9 Al. Through its 4 to 6 O, each Al shares edges with 0 to 4 Ni and 0 to 4 Al, and corners with 0 to 6 Ni and 3 to 9 Al (Al–O–Al 122 to 129°).", "The crystal lies 33 meV per atom above another structure of this formula, one from OQMD in space group P4_122. That structure has a formation energy of −2.794 eV per atom and 9.3 Å³ per atom, and is listed with 28 atoms in its primitive cell. On its own mesh of k-points, that structure's gap is 3.7 eV in r²SCAN+U (a full calculation may find another magnetic order, and a gap that differs by about 1 eV).", "Another structure of this formula, one from the Materials Project in space group C2/c, lies 28 meV per atom above the crystal.", "Occupations of the d shells' natural orbitals, out of 1 for each spin, with U = 2.4 eV on Ni: Ni1, majority 1.00 × 5 and minority 1.00 × 2, 0.99, 0.16, 0.15; Ni2, majority 1.00 × 3, 0.99 × 2 and minority 1.00 × 2, 0.99, 0.17, 0.16; Ni3, majority 1.00 × 2, 0.99 × 3 and minority 1.00 × 2, 0.99, 0.12 × 2; Ni4, majority 1.00 × 5 and minority 1.00 × 2, 0.99, 0.16, 0.15. Other sites are left out.", "The electrons with a U may settle in several states, and this is the lowest that a search found in this cell."]}, "run_times": {"relaxation_and_ground_state": ["The learned potential PET-OMat, first guess at the structure, which DFT may not use (70 atoms): 26 s on 4 vCPUs (AMD EPYC).", "r²SCAN+U single point, 62 runs: from 14 s (70 atoms, 12 k-points, spin-polarised, light settings) to 9.5 min (140 atoms, 32 k-points, spin-polarised) on 16 vCPUs, summing to 68 min.", "r²SCAN+U search for the lowest filling of the orbitals, 2 runs (spin-polarised, light settings): 3.4 min (140 atoms, 4 k-points) and 4.1 min (70 atoms, 9 k-points) on 16 vCPUs (AMD EPYC).", "r²SCAN+U relaxation, 2 runs (spin-polarised): 46 s (70 atoms, 16 k-points, 6 steps) and 2.4 min (140 atoms, 8 k-points, 7 steps) on 16 vCPUs (AMD EPYC).", "r²SCAN+U single point with band energies, 2 runs (140 atoms, 32 k-points, spin-polarised): 4.1 min (bands at 22 k-points) and 13 min (bands at 34 k-points) on 16 vCPUs.", "Together these used 26 vCPU-hours."]}}